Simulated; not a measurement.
{"formula": "Ag2In2Se3S", "space_group": "C2", "property": "large polarons", "method": {"name": "r²SCAN+rVV10, by Fröhlich's model and Feynman's solution of it, from the band masses, the Born charges and the vibrations at Γ, with the response to a field in r²SCAN", "program": "dft", "known_error": "In our tests on six simple semiconductors and halides, the electrons' coupling lay within 20% of the value that follows from measurements in five (listed by Devreese, arXiv:cond-mat/0004497) and was half of it in CuCl (whose measured phonon we took from memory), and holes, edges of d or f bands and compounds of Pb, Bi or Po weren't tested."}, "notes": ["Spin–orbit coupling is left out. Where an edge is made of the levels of In or Se, other than s levels, it can change that carrier's mass severalfold, and the other values change with the mass.", "Masses are in electron masses, at the polar phonons' energy from each band edge, and α is the Fröhlich coupling. The model leaves out short-range forces, which can trap a carrier whatever its α.", "The remaining notes are on the crystal's structure and ground state.", "r²SCAN+rVV10 puts Cu's and Ag's filled d levels too high, so such a compound's gap is typically 0.6 to 1.1 eV too narrow, and can close."], "caution": "Some of these results are doubtful; see the notes after them.", "values": {"electron_frohlich_coupling": 0.295, "electron_polaron_binding_meV": 6.9, "electron_polaron_mass_m_e": 0.1, "hole_frohlich_coupling": 0.581, "hole_polaron_binding_meV": 14, "hole_polaron_mass_m_e": 0.39, "mean_longitudinal_polar_phonon_meV": 23}, "structure": {"cell": {"a": 13.029, "b": 6.138, "c": 5.958, "beta": 117.5}, "sites": [["Ag", "4c", 0.111, 0, 0.8029], ["In", "4c", 0.1269, 0.5097, 0.3717], ["Se", "2a", 0, 0.7655, 0], ["Se", "4c", 0.2399, 0.239, 0.2353], ["S", "2b", 0, 0.2944, 0.5]], "relaxed_in": "r²SCAN+rVV10", "starting_structure": "a calculated one, made by putting other elements into a structure from the Materials Project or the Crystallography Open Database and relaxing it with the learned potential PET-OMat"}, "ground_state": {"method": "r²SCAN+rVV10", "program": "dft", "energy_above_hull_meV_per_atom": 2, "magnetic_order": "none"}, "notes_on_the_results": {"notes": ["ε∞ is 7.72 and ε₀ is 10.9, and 1/ε∞ − 1/ε₀, as a mean over directions, is 0.0379. The longitudinal polar modes that screen most lie between 12 and 40 meV. One mean stands for them only roughly.", "Electrons, at Γ: the conductivity mass is 0.098, and α uses ⟨√m⟩² = 0.096. Summed over the polar modes, α is 0.30, and with a mean phonon of 23 meV the length √(ħ/2mω) is 41.5 Å. The polaron is bound by 6.9 meV, and its mass is 0.10.", "Holes, at Γ: the conductivity mass is 0.34, and α uses ⟨√m⟩² = 0.38. Summed over the polar modes, α is 0.58, and with a mean phonon of 23 meV the length √(ħ/2mω) is 20.6 Å. The polaron is bound by 13.6 meV, and its mass is 0.39. With the band's anisotropy, the coupling adds to the polaron's mass, to first order, as α = 0.85 would in a round band. By direction and band, the masses run from about 0.092 to 1.1 or more, so one mass stands for them only roughly.", "Each band within 0.12 eV of an edge is calculated out to 0.4 Å⁻¹ from it, and interpolated smoothly between the calculated directions. The conductivity mass is from the carriers' mean squared speed in those bands, by Boltzmann's weights. Their kT is set to two fifths of the phonons' energy, so that a parabolic band's current would be carried at that energy.", "For the coupling and the range of masses, a band is taken as a parabola in each direction, which understates α and the polaron's mass where it flattens further out. Where it doesn't reach the phonons' energy, the parabola is fitted where it comes nearest to that, and is rough. In the coupling, a split-off band counts by its Boltzmann factor at 300 K, or is left out if it's over 0.04 eV away and flat in some direction. A polaron's mass is the conductivity mass times the factor that Feynman's whole solution gives for the ellipsoid that best fits its band.", "With so narrow a calculated gap, ε∞ and a light band's mass can be far off, and the polarons' values with them."]}, "run_times": {"this_property": ["r²SCAN+rVV10 finite-difference Γ-point phonons with their ground state (8 atoms, 200 k-points): 13 min on 16 vCPUs (AMD EPYC).", "r²SCAN DFPT permittivity and Born charges with their ground state (8 atoms, 200 k-points, 1,728-point k-mesh for the field's response in a reduced basis): 14 min on 16 vCPUs (AMD EPYC).", "r²SCAN+rVV10 single point with band energies (8 atoms, 135 k-points, bands at 105 k-points): 28 s on 16 vCPUs (AMD EPYC).", "Together these used 7.2 vCPU-hours."]}}